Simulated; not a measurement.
{"formula": "Cs4Cu3F10", "space_group": "C2", "property": "lattice thermal conductivity", "of": {"temperature_K": 600}, "method": {"name": "the phonons' Boltzmann equation with three-phonon, four-phonon and isotope scattering but none by spins, and wave-like tunnelling between branches, on forces from r²SCAN", "program": "The DFT code, phono3py 4.13 and FourPhonon 1.3, with our own scripts for the force constants", "known_error": "In our tests near 300 K, some in PBEsol, crystals that were too anharmonic for this method or had imaginary modes came out at 0.3 to 4 times the measured value."}, "notes": ["The forces are those of the ferromagnetic state that was calculated, at 0 K. Heat that the spins carry is left out, and so is their scattering of phonons. That scattering would lower the lattice's part, above all where the spins are disordered. In our test at 300 K, MnF₂, MnO and MnTe, and NiO and Fe₂O₃ with a U, came out at 0.7 to 1.4 times their measured conductivities, but Cr₂O₃ at 3.4 times.", "An element's sites are numbered in the order in which the structure lists them.", "Wavevectors q are in the reciprocal axes of the conventional cell.", "The remaining notes are on the crystal's structure and ground state.", "r²SCAN can choose the wrong magnetic order, or give one to a crystal that really has none."], "caution": "Some of these results are doubtful; see the notes after them.", "structure": {"cell": {"a": 14.046, "b": 6.253, "c": 7.945, "beta": 116.68}, "sites": [["Cs", "4c", 0.0363, 0, 0.2893], ["Cs", "4c", 0.1874, 0.5049, 0.7834], ["Cu", "2a", 0, 0.4775, 0], ["Cu", "4c", 0.1956, 0.5057, 0.312], ["F", "4c", 0.0637, 0.4999, 0.3282], ["F", "4c", 0.1059, 0.2668, 0.047], ["F", "4c", 0.1129, 0.6893, 0.0776], ["F", "4c", 0.1815, 0.0107, 0.7247], ["F", "4c", 0.2491, 0.7821, 0.5043]], "relaxed_in": "r²SCAN", "starting_structure": "a measured one from the Crystallography Open Database"}, "values": {"conductivity_W_per_m_K": null}, "ground_state": {"method": "r²SCAN", "program": "dft", "energy_above_hull_meV_per_atom": 3, "magnetic_order": "ferromagnetic", "kind_of_order_is_decided_in_this_method": false}, "notes_on_the_results": {"notes": ["The conductivity isn't settled, since in displacements as large as thermal motion's at 600 K the cubic forces are 38.1% of the harmonic ones, and we trust force constants of the lattice at rest only up to 30%. The fitted force constants give no imaginary phonon.", "Its phonons' widths are on average 15.5% of their frequencies, counting none as over 100%, where we trust this perturbation theory only up to 8%. Without four-phonon scattering, whose calculated rates are unsure once they are so high, the mean width would be 9.7%. The solution itself came to 0.52 W/(m K), as a mean over directions. That and the figures below may be far off, and count as no values. In our tests, crystals that were too anharmonic mostly came out at 0.4 to 0.9 times their measured conductivities, but CuI at 4 times. The force constants were fitted to the forces in 142 randomly displaced supercells, with Born charges found by perturbation theory with PBEsol+U, on the crystal as relaxed in that, with a U of 7 eV on Cu.", "By direction, the solution came to 0.55 W/(m K) along a, 0.51 along b and 0.45 along c, and its principal values are 0.44, 0.51 and 0.62. The lowest lies 10° from c.", "The heat capacity is 2.20 MJ/(m³ K). In displacements as large as classical thermal motion's, the cubic forces are 38% of the harmonic ones. The strongest bonds set that figure, which says little of a loosely held atom. Over all the modes, most of which carry little heat, the phonons' widths are on average 15.5% of their frequencies, and would be 9.7% without four-phonon scattering. Four-phonon collisions make 22% of the scattering of those that carry the heat.", "Half of the heat is carried by phonons below 28 cm⁻¹, and nine tenths below 76, in a spectrum that reaches 508 and whose widest gap runs from 324 to 371. Half is carried by free paths of over 5.4 nm, in modes that hold 0.46% of the heat capacity. Half is carried by phonons that are faster than 1.6 km/s, and half by those that live longer than 3.2 ps. These medians follow whichever modes still carry the heat, so more scattering can raise them.", "By frequency, in steps of 25 cm⁻¹ from zero, the shares of the heat are 41, 43, 6, 2, 1, 0, 0, 0, 1 and 1%, with 4% above 250. By branch, counted from the lowest at each wavevector, the first 6 carry 26, 30, 26, 2, 2 and 1%, and the other 45 together 14%.", "These are the 8 modes with the largest shares of the heat on this mesh of 378 wavevectors, each with its number of equivalent wavevectors, its frequency, speed and lifetime, and their joint share: branch 3 at q = (0, 1/9, 0), ×2, 20 cm⁻¹, 3.2 km/s, 8.6 ps, 4.1%; branch 3 at q = (0, 0, 1/7), ×2, 21 cm⁻¹, 3.1 km/s, 6.6 ps, 3.3%; branch 3 at q = (0, 1/9, 1/7), ×4, 28 cm⁻¹, 3.0 km/s, 4.0 ps, 3.2%; branch 3 at q = (1/3, 1/9, −1/7), ×4, 31 cm⁻¹, 2.9 km/s, 3.5 ps, 3.0%; branch 3 at q = (1/3, 0, −1/7), ×2, 27 cm⁻¹, 3.1 km/s, 4.4 ps, 2.8%; branch 2 at q = (0, 1/9, 1/7), ×4, 16 cm⁻¹, 1.8 km/s, 7.5 ps, 2.2%; branch 1 at q = (0, 1/9, 0), ×2, 9 cm⁻¹, 1.5 km/s, 19 ps, 2.0%; branch 2 at q = (0, 0, 1/7), ×2, 12 cm⁻¹, 2.0 km/s, 9.7 ps, 2.0%. The modes nearest Γ also stand for the longer waves that the mesh misses, so their shares, and those of the lowest frequencies, depend on the mesh. The four-phonon rates are sampled at random, so the lifetime and share of a mode that is scattered mostly that way can be far off.", "It would be 14% higher without four-phonon scattering, the same with one isotope of each element, and the same by relaxation times. Tunnelling between modes gives 56% of it, or 0.29 W/(m K), which is left out of the shares of the heat above. Our own correction for the longest sound waves, which phono3py's mesh samples poorly, gives 8% of the conductivity. In grains of 100 nm, whose walls scatter every phonon, it is 0.50 W/(m K), or 96% as much. That includes 0.29 W/(m K) of tunnelling, which was calculated again with the walls' scattering added to the modes' widths. Of the heat in those grains, tunnelling aside, half is carried below 29 cm⁻¹ and nine tenths below 80, and the lowest three branches carry 80%. With tunnelling, the conductivity within such a grain is 0.53 W/(m K) along a, 0.49 along b and 0.43 along c. Tunnelling isn't calculated again for the mean values without four-phonon scattering and with one isotope of each element, but is held at 0.29 W/(m K).", "By the fitted force constants, the lowest optical mode at Γ is 48 cm⁻¹, with 91% of its kinetic energy on Cs (64% on Cs2 and 27% on Cs1); and the lowest mode of the waves that double the cell, at q = (1, 0, 1/2), is 30 cm⁻¹, with 54% of its kinetic energy on Cs (29% on Cs1 and 25% on Cs2), 24% on Cu (16% on Cu2) and 22% on F. Under 40 cm⁻¹ the fit can be off by tens of cm⁻¹, and can hide a weak instability. A mode can be low because its atoms are heavy, so these shares needn't show which atom is held most loosely.", "At 600 K its phonons are strongly damped. Heat then also shifts their frequencies, which is left out, and can change the value by a third or more.", "A separate calculation of its harmonic spectrum, by frozen waves, found no imaginary mode at its own wavevectors.", "The remaining notes are on the crystal's structure and ground state.", "The crystal's relaxation began in space group P-1 with 17 atoms in the primitive cell, and didn't keep that symmetry.", "The magnetic order is undecided, since an order that lay near or below parallel spins in rougher runs has no final run on this structure.", "Without a U, the gap in r²SCAN of a compound with moments on an open d shell can be several times too narrow."]}, "run_times": {"this_property": ["Drawing of randomly displaced supercells: 3 s on 4 vCPUs (AMD EPYC).", "r²SCAN single point, 146 runs (spin-polarised): from 10 s (51 atoms, 2×2×2 k-mesh) to 86 s (85 atoms, 12 k-points) on 16 vCPUs (AMD EPYC), summing to 74 min.", "PBEsol+U single point, 4 runs (17 atoms, spin-polarised): from 22 s (3×3×3 k-mesh, light settings) to 29 s (36 k-points) on 4 vCPUs (AMD EPYC), summing to 1.7 min.", "PBEsol+U search for the lowest filling of the orbitals, 2 runs (17 atoms, 8 k-points, spin-polarised, light settings): 13 to 20 s each on 4 vCPUs (AMD EPYC).", "PBEsol+U relaxation, 2 runs (17 atoms, spin-polarised): 31 s (36 k-points, 8 steps) and 43 s (144 k-points, 2 steps) on 16 vCPUs (AMD EPYC).", "PBEsol+U single point with band energies, 2 runs (17 atoms, 144 k-points, spin-polarised): 39 s (bands at 14 k-points) and 51 s (bands at 100 k-points) on 16 vCPUs (AMD EPYC).", "PBEsol+U DFPT permittivity and Born charges with their ground state (17 atoms, 36 k-points, spin-polarised): 3.5 min on 16 vCPUs (AMD EPYC).", "phono3py and FourPhonon, phonon Boltzmann transport with three-phonon scattering and randomly sampled four-phonon processes, after a fit of force constants to given forces (17 atoms, 378 three-phonon q-points): 9.9 min on 16 vCPUs (Intel Xeon).", "Together these used 24 vCPU-hours."]}}